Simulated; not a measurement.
{"formula": "KPuO2", "space_group": "P6_3/mmc", "property": "magnetic ground state among collinear orders", "method": {"name": "r²SCAN", "program": "dft", "known_error": "On compounds of Ce, Yb and the actinides in our tests, it told rightly whether a magnet has a net moment or is an antiferromagnet in 29 of 41, and gave moments to 30 of 43 that have no magnetic order."}, "notes": ["The moments are spins alone, and a site's is that within a sphere whose radius is about 0.4 of its atom's shortest bond.", "The values with spin–orbit coupling rest on a further run, with no atom moved and the spins started along c. All the others leave it out. A small change in an actinide's spin doesn't show that the coupling matters little.", "A partly filled 5f shell has several states in r²SCAN, and a calculation can end in one that is up to 0.1 eV per atom above the lowest, with another gap and another ranking of the magnetic orders.", "The moments on plutonium are the spins alone, without the orbital moment, which opposes the spin and is usually as large or larger. The real moments on plutonium, and their order, may be quite different, or they may vanish. With five 5f electrons plutonium's real moment is about 1 μB at most, and with six it is zero, so a larger spin here doesn't mean a larger real moment.", "r²SCAN puts the filled 5f levels of plutonium too high and the empty ones too low, so the real gap may be much wider than r²SCAN's, as it was by 1.5 to 2 eV in our tests of three dioxides."], "caution": "Some of these results are doubtful; see the notes after them.", "values": {"magnetic_order": "ferromagnetic", "kind_of_order_is_decided_in_this_method": false, "net_moment_μB_per_formula_unit": 5.0, "magnetisation_T": 0.84, "site_moments_μB": {"Pu": 4.4, "O": -0.05}, "with_spin_orbit": {"sizes_of_spin_moments_μB": {"Pu": 4.23}, "net_spin_moment_μB_per_formula_unit": 4.85}, "without_it_on_the_same_k_points": {"sizes_of_spin_moments_μB": {"Pu": 4.4}, "net_spin_moment_μB_per_formula_unit": 5.0}, "list_of_orders_from_another_structure_or_filling": [{"order": "parallel spins", "energy_meV_per_magnetic_atom": 0}, {"order": "spins opposed in none of the Pu–Pu pairs at 3.57 Å, none at 3.61 Å and half at 6.23 Å", "energy_meV_per_magnetic_atom": 0.0}, {"order": "spins opposed in none of the Pu–Pu pairs at 3.57 Å, none at 3.61 Å and all at 6.23 Å", "energy_meV_per_magnetic_atom": 0.1}, {"order": "spins opposed in all of the Pu–Pu pairs at 3.57 Å, half at 3.61 Å and all at 6.23 Å", "energy_meV_per_magnetic_atom": 2.7}]}, "structure": {"cell": {"a": 3.592, "c": 12.458}, "sites": [["K", "2c", "1/3", "2/3", 0.25], ["Pu", "2a", 0, 0, 0], ["O", "4f", "1/3", "2/3", 0.595]], "relaxed_in": "r²SCAN", "starting_structure": "a calculated one from the Alexandria database"}, "ground_state": {"method": "r²SCAN", "program": "dft", "energy_above_hull_meV_per_atom": 5}, "notes_on_the_results": {"notes": ["By their coarse meshes of k-points, the list's energies can be several meV off.", "The runs in the list of orders had another structure, spin state or filling of the orbitals than the ground state, so their energies don't measure the coupling of its spins.", "The crystal lies 5 meV per atom above another structure of this formula, one from Alexandria in space group R-3m.", "The magnetic order is undecided, since the lowest states are too close to rank with confidence. One of them has opposed spins and no net moment, and the values are for another.", "This is the lowest state found from 20 collinear starts. The list's distances and energies, per Pu, are from rougher runs with fewer k-points, on one structure close to the final one. With the two compared states relaxed and with the full k-points, the best other state of short period (spins opposed in none of the pairs at 3.57 Å, none at 3.61 Å and all at 6.23 Å) lies 0.1 meV per Pu higher. An order that turns over less often, as with two layers up and two down, or unevenly, as with one spin in four, lies closer to parallel spins, at +0.1 meV per Pu with the full k-points, but isn't counted as the best other state. In the rougher runs, an opposed order at +2.7 meV per Pu has a gap in r²SCAN that is 0.49 eV wider than parallel spins'. The list leaves out further states, from +2.8 up.", "Parallel spins gain 140 meV per Pu on leaving the crystal's symmetry, under which the electrons share a degenerate level's orbitals equally. That comes from filling some of those orbitals rather than others, together with the distortion, and mostly from the filling if the atoms hardly move.", "Spin–orbit coupling, which the search of orders leaves out, splits an f shell's levels by itself, so the real crystal may gain nothing by distorting.", "A distortion to a lower symmetry strains the crystal by up to 0.7% and shifts atoms by up to 0.03 Å, which is averaged out in the structure that is given. Before that averaging, Pu has 6 O (4 at 2.37 and 2 at 2.42 Å)."]}}